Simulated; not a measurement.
{"formula": "Sr2Sb2O7", "space_group": "Imma", "property": "orbital make-up of the electronic states", "method": {"name": "r²SCAN, with Löwdin's projections of the states", "program": "our DFT code", "known_error": "In our tests on 61 crystals, our DFT code and VASP agreed within 0.05 eV on a centre and 1 point on a share nine times in ten, but another choice of orbitals often changes a share by 10 to 60% of itself, and typically moves a centre by 0.1 eV, or by 0.3 for an early metal's d and 0.7 for a metal's p."}, "notes": ["Our DFT code projects the states on free atoms' orbitals, made orthogonal by Löwdin's method, and our own script averages over energy, so counts and shares are approximate.", "A shell's centre is the mean energy of the middle 80% of its filled states, over all its element's atoms, and its marks are the means around their 10% and 90% points. Its count includes its share of the bonds, so a formally empty shell has one too.", "What a shell has below the lowest energy that is counted, as in the 2s bands of N, O and F, is left out, so its count can be short.", "Energies are from the valence-band top, and states are counted down to −12 eV, or −17 for Sb 5s. A shell may have gaps between its marks, so its centre is a mean and needn't be a level. Weight in a distant band can pull a mark far out, and the centre too.", "The shares of the highest filled and the lowest empty state are means over any states that are degenerate with them. Those within 0.3 eV can differ, since a flatter band nearby can outweigh that state.", "The rest of the states lies in shells that aren't named, such as most elements' outer s, or in no orbital, as between the atoms. Most metals' empty p shells aren't projected on, so their neighbours' counts and shares take in part of that weight.", "The empty d shell of Sr is projected on for the shares, and not for the counts.", "The d shell of Sr is wide enough to take in part of the neighbours' states, so its weight in the filled states can be too high.", "These states are calculated without spin–orbit coupling, which would split Sb 5p.", "The remaining notes are on the crystal's structure and ground state.", "The gap in r²SCAN is typically 20 to 30% too narrow, by our tests."], "values": {"filled_shells": {"Sb 5s": {"electrons_per_atom": 0.7, "centre_eV": -8.03, "lower_mark_eV": -9.6, "upper_mark_eV": -5.3}, "Sb 5p": {"electrons_per_atom": 1.1, "centre_eV": -4.6, "lower_mark_eV": -6.8, "upper_mark_eV": -2.8}, "O 2p": {"electrons_per_atom": 5.1, "centre_eV": -2.13, "lower_mark_eV": -5.4, "upper_mark_eV": -0.6}}, "shares_within_0.3_eV_of_the_valence_band_top_percent": {"O 2p": 96, "Sr 4d": 1, "the rest": 2}, "shares_within_0.3_eV_of_the_conduction_band_bottom_percent": {"Sb 5s": 37, "O 2p": 22, "Sr 4d": 9, "the rest": 31}, "shares_of_the_highest_filled_state_percent": {"O 2p": 98, "the rest": 2}, "shares_of_the_lowest_empty_state_percent": {"Sb 5s": 37, "O 2p": 20, "Sr 4d": 9, "the rest": 34}}, "structure": {"cell": {"a": 7.483, "b": 10.4, "c": 7.714}, "sites": [["Sr", "4a", 0, 0, 0], ["Sr", "4c", 0.25, 0.25, 0.25], ["Sb", "4b", 0, 0, 0.5], ["Sb", "4d", 0.25, 0.25, 0.75], ["O", "4e", 0, 0.25, 0.8467], ["O", "8h", 0, 0.0912, 0.2819], ["O", "16j", 0.203, 0.1188, 0.5695]], "relaxed_in": "r²SCAN", "starting_structure": "a calculated one from the Materials Project"}, "ground_state": {"method": "r²SCAN", "program": "our DFT code", "energy_above_hull_meV_per_atom": 0, "magnetic_order": "none"}, "run_times": {"this_property": ["Our DFT code, r²SCAN single point with density of states, 2 runs (22 atoms, 5×5×5 k-mesh, 11×11×11 k-mesh for the density of states): 33 to 79 s each on 16 vCPUs (AMD EPYC).", "Of these, the runs added for the analysis of the shells used 21 vCPU-minutes.", "Of these, the runs added for the analysis of the band edges used 8.8 vCPU-minutes."]}}